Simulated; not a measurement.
{"material": "amorphous Hf₇₃Si₂₇ oxide", "nominal_atomic_percent": {"Hf": 24.33, "O": 66.67, "Si": 9.0}, "how_its_cells_were_made": "The learned potential PET-MAD-S 1.6 cooled 6 melts of about 100 atoms (starting temperature 4200 to 4500 K) at 93 to 98 K/ps, with its pressure corrected to DFT's, to 45% of their starting temperature, and then to 300 K in a few ps. VASP, in r²SCAN+rVV10 without spin, then relaxed each glass's atoms and volume at 0 K. Springs kept the hot anions from pairing. So fast a quench leaves more disorder than a real glass has, and the composition may really crystallise or unmix.", "cells": 6, "density": {"method": "The volume that VASP's r²SCAN+rVV10 gave after the learned potential's quench.", "known_error": "It was 4% from the measured density (root mean square) in 45 oxide glasses and dense films.", "g_per_cm3": 7.47}, "thermal_conductivity": {"method": "Calculated by the harmonic theory of Allen and Feldman, in r²SCAN+rVV10 without spin, by our plane-wave PAW DFT code. That relaxed each cell's atoms again at its volume, to 0.003 eV/Å, and found its force constants by perturbation theory, at 500 eV and Γ. They were interpolated to 4×4×4 wavevectors, with the long-ranged forces of the Born charges. A mode's diffusivity sums its couplings to the others by the heat flux, and we gave that sum's delta function a Gaussian's standard deviation of 1.2 to 1.3 meV, which is four spacings of the lower half of the modes. The modes have Bose–Einstein statistics, and the structure is frozen at every temperature. Anharmonicity, the long free paths of sound waves, any electrons' heat and a film's interfaces are left out.", "known_error": "It usually reads low, and it failed its check on films. For about 55 bulk oxide glasses at room temperature, it gave a median 0.8 of the measured value, and 0.65 to 1.1 for eight in ten. About a quarter of those were measured as diffusivities, which we multiplied by our own heat capacities. For 19 oxide and nitride films the median was 0.8 too, but that range was 0.5 to 1.6, and it predicted the changes between one laboratory's films no better than assuming none. In–Zn and In–Ga–Zn oxides read 0.45 to 0.75, and no oxide of Hf or Zr could be checked. Other temperatures are nearly unchecked, and the cold values can be much lower still, as Si₃N₄'s was at 100 K.", "numerical_tests": "In tests on three to fourteen oxide cells each, other k-points, a higher cutoff or HSE06 moved the value at 300 K by under 2%. Twice the atoms moved Al₂O₃'s by 2%, and SiO₂'s by −1 ± 8%. VASP's force constants, with our own sum, agreed within 3% in two cells.", "cautions": ["Some of these results are doubtful; see the notes after them."], "at_300_k_w_per_m_k": 0.692, "its_standard_error_over_the_cells": 0.02, "by_cell_at_300_k_w_per_m_k": {"1": 0.733, "2": 0.654, "3": 0.766, "4": 0.624, "5": 0.64, "6": 0.735}, "thermal_diffusivity_at_300_k_mm2_per_s": 0.295, "by_temperature_w_per_m_k": {"100 K": 0.348, "150 K": 0.474, "200 K": 0.569, "250 K": 0.64, "300 K": 0.692, "400 K": 0.759, "500 K": 0.798, "600 K": 0.823}, "notes_on_the_results": {"cautions": ["In cells 4 and 5, some interpolated modes away from Γ are imaginary, and are left out."]}}, "minimum_thermal_conductivity": {"method": "Cahill and Pohl's formula, for comparison, with the speeds of sound from Voigt's averages of VASP's r²SCAN+rVV10 elastic constants. For those a learned potential proposed how the ions follow a strain.", "known_error": "For about 75 oxides and nitrides, the value at 300 K was a median 1.0 times the measured one, and 0.7 to 1.6 for eight in ten. Such cells' Young's moduli average about a fifth under the measured ones, so the speeds are probably a tenth low.", "longitudinal_and_transverse_speeds_km_per_s": [4.6, 2.45], "at_300_k_w_per_m_k": 0.89, "at_high_temperature_w_per_m_k": 0.99}, "thermodynamics": {"method": "Our harmonic sums over the same r²SCAN+rVV10 modes of our DFT code, at constant volume.", "known_error": "They weren't checked against measurements. They leave out anharmonicity, expansion, the glass transition and the configurational entropy.", "heat_capacity_j_per_g_k": {"100 K": 0.129, "150 K": 0.192, "200 K": 0.243, "250 K": 0.283, "300 K": 0.313, "400 K": 0.355, "500 K": 0.38, "600 K": 0.396}, "vibrational_entropy_at_300_k_j_per_k_and_mole_of_atoms": 18.7, "zero_point_energy_mev_per_atom": 77.5}, "vibrations": {"method": "Our sums over the same harmonic r²SCAN+rVV10 modes and Allen–Feldman diffusivities of our DFT code, with the cells pooled. A participation ratio is 1 where all atoms share a mode's energy equally.", "known_error": "They weren't checked against measurements. In four cells of various glasses, VASP's wavenumbers agreed within about 5 cm⁻¹ (root mean square). So small a cell describes the lowest band poorly, and overstates a localised mode's participation ratio.", "columns": ["per cent of the modes", "their mean diffusivity in mm²/s", "per cent of the conductivity at 300 K", "their mean participation ratio at Γ", "per cent of the infrared intensity at Γ, by the Born charges of every cell"], "by_wavenumber_per_cm": {"0 to 100": [9.3, 0.515, 22.6, 0.2, 0.6], "100 to 200": [17.1, 0.328, 25.6, 0.28, 3.8], "200 to 300": [14.1, 0.24, 14.4, 0.36, 11.3], "300 to 400": [12.8, 0.256, 12.5, 0.33, 16.2], "400 to 500": [12.5, 0.254, 10.4, 0.31, 17.1], "500 to 600": [11.3, 0.248, 7.8, 0.3, 14.1], "600 to 700": [6.6, 0.26, 3.9, 0.24, 6.7], "700 to 800": [5.0, 0.156, 1.4, 0.14, 6.2], "800 to 900": [3.8, 0.105, 0.6, 0.09, 6.0], "900 to 1000": [4.1, 0.12, 0.5, 0.08, 9.3], "1000 to 1100": [2.4, 0.151, 0.3, 0.06, 5.8], "1100 to 1200": [0.9, 0.112, 0.1, 0.04, 2.7], "1200 to 1300": [0.1, 0.028, 0.0, 0.02, 0.2]}}, "dielectric_response": {"method": "Perturbation theory in r²SCAN+rVV10 by our DFT code, on a shifted 2×2×2 mesh, with the ions' part from the harmonic modes at Γ. One soft mode can dominate that part in a cell, so these are medians over every cell.", "known_error": "These weren't themselves checked against measurements. In 356 oxide cells both constants were a median 2% above those of a method in VASP, whose static constant erred by about 25% against measured oxides. That one was 1.6 to 1.8 times too high for five of nine films with much La or Zr, and only 0.4 to 0.6 of the four highest measured constants, those of Nb₂O₅, SrTa₂O₆, LaLuO₃ and a bismuth borate.", "electronic_dielectric_constant": 3.73, "static_dielectric_constant": 14.0, "mean_born_charges_e": {"Hf": 4.82, "O": -2.23, "Si": 3.53}}, "run_times": ["r²SCAN+rVV10 relaxation, perturbation theory with a field and Allen–Feldman sums in our DFT code, 6 runs (99 to 102 atoms): 729 to 1,181 s each on 16 vCPUs (AMD EPYC)."]}